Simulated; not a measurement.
{"formula": "Zn3O(SO4)2", "space_group": "P2_1/m", "property": "point defect", "of": {"defect": "interstitial O"}, "method": {"name": "r²SCAN supercell at one k-point, searched from several starting structures in PBEsol, relaxed in VASP, given its energies by single points in our DFT code, corrected for its size, and set against HSE06's band edges", "program": "VASP 6.6.1 for the supercells' structures, with our DFT code for their energies, our DFT code for the band edges and the permittivity, and pydefect 0.10.1 for the correction", "known_error": "This sort of defect wasn't checked systematically, but donors' levels deeper than 0.1 eV were 0.4 eV from measured ones on average, and anion vacancies' 0.6 eV, and localised holes were up to 0.8 eV too deep; formation energies were 0.5 eV off for Schottky and Frenkel pairs, nearly all in halides, and a like calculation of neutral oxygen vacancies was 0.8 eV off. All those tests but the oxygen vacancies' had VASP's energies for the supercells, and not our DFT code's. The cells weren't relaxed again in our DFT code, which would usually change the energies only slightly. A capture's relaxation and emission peak are more sensitive to that."}, "notes": ["Charges from +2 to −2 were calculated, in a supercell of 84 atoms whose images lie 9.9 Å apart. There, at one mean-value k-point, away from Γ, VASP relaxed 17 defect structures with PBEsol, and then, with r²SCAN, the best at each charge that the defect held. A relaxation stops, often at its first step in the second functional, once it is predicted to gain under 4 meV more in the first or 8 meV in the second, and that gain is counted. One that runs out of steps may have up to 50 meV left. The size correction (after Kumagai and Oba) uses a static permittivity of 7.2 to 14.0 by axis.", "The remaining notes are on the crystal's structure and ground state.", "The gap in r²SCAN is typically 20 to 30% too narrow, by our tests."], "caution": "Some of these results are doubtful; see the notes after them.", "values": {"host_band_gap_eV": 5.62, "stable_charges": [2, 1, 0, -1, -2], "transition_levels": [{"charges": "+2/+1", "above_valence_band_eV": 0.21, "below_conduction_band_eV": 5.4}, {"charges": "+1/0", "above_valence_band_eV": 1.22, "below_conduction_band_eV": 4.4}, {"charges": "0/-1", "above_valence_band_eV": null, "below_conduction_band_eV": null}, {"charges": "-1/-2", "above_valence_band_eV": 3.1, "below_conduction_band_eV": 2.52, "kind": "hole localised at the defect"}], "formation_energy_with_fermi_level_at_valence_band_top_eV": {"+2": 1.61, "+1": 1.83, "0": 3.04, "-1": 5.91, "-2": 9.01}, "formation_energy_with_fermi_level_in_mid_gap_eV": 3.04, "growth_for_these_energies": {"favours_the_defect": "most", "chemical_potentials_from_elements_at_0_K_eV": {"O": -1.1}, "in_equilibrium_with": ["the phases into which the crystal would decompose, in its place", "O₂ gas at 1000 K and 1 bar"]}, "opposite_growth": {"chemical_potentials_from_elements_at_0_K_eV": {"O": -1.86}, "in_equilibrium_with": ["the phases into which the crystal would decompose, in its place", "solid ZnSO₄ (structure by analogy)", "solid ZnS from the Materials Project"], "adds_to_formation_energy_eV": 0.76}, "unpaired_electrons": {"+2": 0, "+1": 1, "0": 0, "-1": 1, "-2": 0}, "capture_of_a_carrier": {"charge_before": -1, "captures": "electron", "zero_phonon_line_eV": 2.52, "relaxation_energy_eV": 1.73, "mean_phonon_energy_meV": 79, "huang_rhys_factor": 21.9, "classical_barrier_to_nonradiative_capture_eV": 0.09, "emission_peak_if_radiative_eV": null, "emission_width_at_300_K_eV": null}}, "structure": {"cell": {"a": 7.397, "b": 6.651, "c": 7.934, "beta": 117.83}, "sites": [["Zn", "2a", 0, 0, 0], ["Zn", "2e", 0.1662, 0.25, 0.7778], ["Zn", "2e", 0.3743, 0.25, 0.2572], ["S", "2e", 0.5556, 0.25, 0.7143], ["S", "2e", 0.8489, 0.25, 0.3], ["O", "2e", 0.1301, 0.25, 0.008], ["O", "2e", 0.3983, 0.25, 0.5135], ["O", "2e", 0.4529, 0.25, 0.8351], ["O", "2e", 0.6333, 0.25, 0.2556], ["O", "2e", 0.9775, 0.25, 0.506], ["O", "4f", 0.1085, 0.5698, 0.7869], ["O", "4f", 0.3108, 0.5703, 0.2422]], "relaxed_in": "r²SCAN", "starting_structure": "a measured one from the Crystallography Open Database"}, "ground_state": {"method": "r²SCAN", "program": "our DFT code", "energy_above_hull_meV_per_atom": 6, "magnetic_order": "none"}, "notes_on_the_results": {"notes": ["Aligned by the mean electrostatic potential, HSE06's valence-band top lies 0.96 eV below r²SCAN's, and its conduction-band bottom 0.51 eV above r²SCAN's, whose gap is 4.15 eV with the supercell's settings. Unless it is said below, a deep level stays put while those edges move, so its depth changes by that edge's shift.", "The formation energies and levels are from single points in our DFT code with r²SCAN, at the same k-point, on the structures that VASP relaxed: the perfect cell's and the defect's at charges of +2, +1, 0, −1 and −2, and also as the trapped hole distorts it. The elements' energies are our DFT code's too, as the chemical potentials are. The structures, the spins, the orbitals that decide which states count and the relaxation that follows a capture are VASP's. So are r²SCAN's own gap and band edges above, and the energy by which the perfect crystal traps a carrier, which therefore compares only roughly with the energies here.", "The level (0/−1) isn't settled, since if the localised hole comes out too deep, it comes out too near the valence band. The crossing (0/−2) doesn't depend on that, and lies 2.98 eV above the valence-band top. At the level (−1/−2) the hole is localised on a pair of O that were 2.29 Å apart. Its energy is taken from the orbital that it empties, in the distorted cell with that orbital filled, since r²SCAN would spread it out, and moves with the valence-band top from r²SCAN to HSE06.", "At a charge of −2, it has 1 S at 1.72 Å and 2 Zn at 1.97 to 1.99 Å, and 3 O atoms have moved 0.5 to 0.7 Å away from it. At a charge of 0, it has 1 O at 1.49 Å, and 2 O atoms have moved 0.7 to 0.9 Å away from it. At a charge of +1, with one unpaired electron and 58% of the atoms' spin on two O, it has 1 O at 1.39 Å, and 2 O atoms have moved 0.7 to 0.8 Å away from it. At a charge of +2, it has 2 O at 1.47 Å. At a charge of −1 the defect has the localised hole. It is shared by two O, which close from 2.29 to 2.06 Å and hold 46% and 42% of its orbital.", "These energies put the crystal 6 meV per atom above its competing phases of other formulas, which is within the functional's error, so it is taken as level with them, which narrows the chemical potentials' range or fixes them. From its element at 0 K, whatever else that would form, it costs 1.10 eV less.", "At a charge of −1 the defect can capture an electron from the conduction-band bottom, which frees 2.52 eV. The atoms then move, by 3.2 amu^½ Å in mass-weighted distance, and give 1.73 eV to phonons, so the emission peaks at 0.79 eV. Of that relaxation, 0.50 eV is the correction for the cell's size, mostly for the ions' polarisation beyond it. The motion and its forces are only those within the cell. By the forces that set off that motion, the phonons' mean energy is 79 meV, and so the Huang–Rhys factor is 22. That makes the band 0.87 eV wide at half its height in the cold, and 0.91 eV at 300 K. The two states' parabolas cross 0.09 eV up, which is the classical barrier to capture without light. Any error in HSE06's gap passes into these energies. Stiff modes rule the phonons' mean energy, so the Huang–Rhys factor is a lower bound. By these energies so much of what the capture frees goes to phonons that it would hardly give light, so its peak and width are only for information. In our tests in GaN, this method's emission peaks were 0.15 to 0.9 eV too low.", "That near the valence-band top, and at so high a charge, (+2/+1) may not lie in the gap at all, given the error of the correction for the cell's size.", "By this method a hole also traps itself in the perfect crystal, by 0.58 eV, so no more than the rest of its depth binds it to the defect.", "These numbers aren't settled, and are only for information. Counted from the valence-band top, the runs put the level (0/−1) at 2.87 eV.", "O₂ is taken as no richer than at 1000 K and 1 bar, and all else is at 0 K. With the Fermi level less than 1.11 eV below the conduction-band bottom its energy is below zero, so it would form until it had pushed the Fermi level back.", "The level (+2/+1) lies inside r²SCAN's own valence band, and would leave the gap if it moved with that edge to HSE06's. By this method, the last hole at a charge of +2 is bound hardly more deeply, if at all, than one that traps itself in the perfect crystal, which gains 0.58 eV with its self-interaction avoided. So it may belong or pass to the host, and that charge may not be stable. The charge −1 is stable by only 0.12 eV, which is within this method's error, so it may not be stable at all. Each charge's spin was chosen at a k-point that splits degenerate levels, and in PBEsol unless another came close there, so a higher one may be the true one. Only its likeliest places were calculated, so a lower one may have been missed. Only the nearest neighbours are listed, so longer bonds may be left out. HSE06 often makes so wide a gap too narrow, by a few tenths of an eV or, in the widest, by over 2 eV, so levels may lie further from one edge or both than is given, and one just inside the true gap may be missed. The edges' error also passes into the formation energies of charged states, and of those with a shallow or localised carrier."]}, "run_times": {"this_property": ["Our DFT code, r²SCAN single point (28 atoms, 36 k-points): 11 s on 4 vCPUs (AMD EPYC).", "Our DFT code, HSE06 single point (28 atoms, 20 k-points): 59 s on 16 vCPUs (AMD EPYC).", "Our DFT code, r²SCAN single point with band energies (28 atoms, 64 k-points, bands at 4 k-points): 9 s on 16 vCPUs (AMD EPYC).", "Our DFT code, r²SCAN DFPT Γ-point phonons, permittivity and Born charges with their ground state (28 atoms, 36 k-points, further k-points of its own for the field's response): 91 s on 16 vCPUs (AMD EPYC).", "pydefect, finite-size charge corrections, 24 runs: 2 to 5 s each on 4 vCPUs (AMD EPYC), summing to 65 s.", "Our DFT code, r²SCAN single point, 7 runs (1 k-point): from 19 s (85 atoms, charged cell) to 54 s (85 atoms, spin-polarised, charged cell) on 4 vCPUs (Intel Xeon), summing to 3.6 min.", "Our DFT code, r²SCAN single point with band energies (28 atoms, 64 k-points, bands at 13 k-points): 39 s on 4 vCPUs (Intel Xeon).", "Its runs, timed or not, include those on the perfect crystal, and any on an element, but not those behind its hull of competing phases."]}}